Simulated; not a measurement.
{"title": "A matched pair for the selective deposition of Ru: Ru(tmm)(CO)₃, with no inhibitor, on Ru(0001) and on bare HfO₂", "precursor": "Ru(tmm)(CO)₃ [tricarbonyl(trimethylenemethane)ruthenium]", "co-reactant": "H₂ [hydrogen]", "series": ["Selective deposition: each precursor, with no inhibitor, on two surfaces. The first is bare Ru(0001), and the second is bare amorphous HfO₂", "Selective deposition: Ru(tmm)(CO)₃ [tricarbonyl(trimethylenemethane)ruthenium], with no inhibitor, on two surfaces. The first is bare Ru(0001), and the second is each member in turn"], "method": "Plane-wave PAW DFT, on periodic slabs. Learned potentials quenched any glass and proposed the poses and paths, and r²SCAN+rVV10 refined the lowest, so it gives the structures, bond lengths and charges. The other functionals' energies are single points on those structures, with hybrids only where the slab has a gap. A lower pose or path may exist, and only a few sorts of first reaction were searched.", "known_errors": "Such calculations failed our test of whether they predict a measured selectivity. A kinetic rule, which we fixed beforehand, turned their energies into a call of growth on one surface, on the other, or with no selectivity. It was right for 22 of 50 published cases (44%), where always saying “no selectivity” is right for 25. Of the 25 selective cases it got 6 and had 3 backwards, and it called 9 of the other 25 selective. Where all the functionals agreed it was right for 19 of 38. On 24 further cases it got 11, as does that same guess. This tests the slabs, the energies and that rule together, and says nothing of any one energy's accuracy. The simpler comparisons of rates that are given here weren't tested themselves, and neither they nor the methods' agreement should be read as a forecast of whether or where a film grows. Each surface is one small, ideal patch, which is taken to stay as it is. A rate is that of the most reactive site that was found, however scarce, so a face with few such sites can seem as reactive as one with many. Steps, grain boundaries, dirt, later reactions, the precursor's decomposition in the gas and the growth of nuclei are left out, so a ratio of first steps' rates isn't a film's selectivity. This method's transition states missed our check against measurements: r²SCAN+rVV10 put 18 of 19, mostly of small molecules on silicon and metals, lower against the gas than experiments do, and was off by 0.38 eV on average (76% of their mean size, or 3.7 decades in a rate at 250 °C), and rev-vdW-DF2 by 0.30 eV (59%). A second check judged r²SCAN+rVV10's mean errors by pass marks that we fixed beforehand. Its measurements are mostly of small molecules, and its desorptions mostly of weakly bound ones, near 200 K. The 55 free-energy barriers to desorption from metals were 22% off, mostly too high, which passes, but is no better than guessing one value for all (rev-vdW-DF2 was 30% off, mostly too low, and misses). Without Au and Ag r²SCAN+rVV10's error is 32%, which would miss. The 31 on bare oxides and graphite were 18% off, which passes (rev-vdW-DF2 was 29% off, and misses). The 20 prefactors of desorption were 1.5 decades off, mostly too high, which only just passes, but is no better than guessing one value for all. The 16 free-energy barriers to a first reaction on metals were 26% off, mostly too low, which misses (rev-vdW-DF2 was 26% off, mostly too low, and misses). The 14 free-energy barriers to a layer's decomposition on metals were 51% off, mostly too high, which misses, and is no better than guessing one value for all (rev-vdW-DF2 was 50% off, and misses). The worst was four times too high, in a perfect layer that left its fragments no free site, and 3 more layers gave no value. The 10 chances that a precursor reacts at a collision were 4.2 decades off, too high in 8, which misses, and is no better than guessing one value for all (rev-vdW-DF2 was 4.0 decades off, too high in 8, and misses). About half of those references are our estimates from the dose that saturates a face, whereas the calculation is for its best site. The 12 chances that H₂ or CH₄ reacts at a collision with a metal were 1.6 decades off, too high in 12, which passes (rev-vdW-DF2 was 1.0 decades off, too high in 10, and passes). The 43 full layers' densities were 27% off, which misses. On metals the outcome was right for 42 of 43 molecules that react on heating, and 18 of 27 that leave whole, which misses. Another 5 of its slowest cases hadn't ended. No rate was checked for a precursor of Mo, Ru or Hf, on a native oxide, or for any precursor on a layer.", "definitions": "Energies are electronic ones, in eV, with no zero-point term. A binding energy, a top and a reaction energy count from the surface and the molecule apart, and are negative where they lie lower. A reaction's top is its highest saddle, or what stands in for one, and its products may lie higher still. Its barrier is that top above the whole molecule's bound state, as it's given. No barrier was searched between that state and the gas or a path's start, so the desorption barrier is taken as the binding's size. A reaction's values are those of the site where its path was followed, and its product may lie lower at another. A table of the fastest reaction's rates takes each method's own fastest at each temperature. A star marks what is bound to the surface, and ·H a molecule or ligand that has taken up a hydrogen.", "rates": {"about": "Rates are by transition-state theory, from each named method's energies on r²SCAN+rVV10's structures, with a value for each temperature. The spread is the range of the methods' logarithms. rev-vdW-DF2 and optB88-vdW are close kin, so their agreement shows little. Gases are ideal, with their translation, rigid rotation, symmetry number and spin. Calculated vibrations are r²SCAN+rVV10's harmonic ones, of the whole molecule and of the surface's light atoms that it engages. A small imaginary one counts as real, and any under 50 cm⁻¹ is raised to that. Estimated vibrations come from a rule of ours, which turns a gas's rigid motions into soft vibrations and is fitted to calculated ones, so their prefactors are only typical ones. On 919 calculated states, most of them outside that fit, it misses the free energy's thermal part by 12% on average (about 13-fold in a rate at 280 °C), and by far more with bulky ligands, so it's shifted to match a like calculated state where there is one. Every site is taken to cover 0.2 nm², to match the calculated one, to ignore its neighbours and to trap each molecule that strikes it while it's empty. Desorption follows from that by detailed balance. “At once” marks a constant over kT/h, about 10¹³ s⁻¹, where this theory fails and no spread is given. A reaction's rate is how fast an unreacted site is converted for good, if that were its only reaction. A product can fall back until its by-product leaves, or until a further step uses it up, which is assumed to take a second. Only the time that a site spends unreacted is counted, so a rate can exceed that step's. An H atom that splits off an arriving molecule on a metal is assumed not to return. The rate includes the wait for a molecule, so it can't exceed the collisions, and methods that all reach that limit may still differ on the barrier. Tunnelling, other conformers and a weakly bound molecule's free gliding are left out, so the spread isn't the whole error. These are single steps on an ideal face, and not rates of growth.", "celsius": [150, 250, 350], "pressures_Pa": {"precursor": 10, "co-reactant": 100}}, "surfaces": {"Ru(0001)": {"is": "bare Ru(0001)", "work_function_eV": {"r²SCAN+rVV10": 5.15}}, "bare HfO₂": {"is": "bare amorphous HfO₂", "note": "This is one patch of 1.2 nm² of one glass, whose sites differ from each other and from other patches'.", "slab's_band_edges_from_the_vacuum_eV": {"r²SCAN+rVV10": {"highest_filled": -7.09, "lowest_empty": -2.8}, "HSE06-D3(BJ)": {"highest_filled": -7.79, "lowest_empty": -2.43}}}}, "precursor_on_the_clean_surfaces": {"Ru(0001)": {"cell": "1.01 nm², 64 atoms before the gas, 3×3 k-points and 540 eV", "doubts": ["Some of these results are doubtful; see the notes after them."], "whole_molecule": {"held_by": "10 bonds between its C and the face's Ru, 3 bonds between its Ru and the face's Ru and 1 bond between its O and the face's Ru", "shortest_distances_Å": {"its C to the face's Ru": 2.0, "its Ru to the face's Ru": 2.66, "its O to the face's Ru": 2.19}, "its_most_stretched_bond": "Ru–C, by 61%", "bader_charge_of_the_bound_molecule_e": -1.39, "binding_energy_eV": {"r²SCAN+rVV10": -4.17, "rev-vdW-DF2": -3.54, "optB88-vdW": -3.2, "spread": "0.97 eV (23%)"}, "vibrations": "calculated", "desorption": {"log10_prefactor_per_second_at_250_C": 18.9, "log10_rate_constant_per_second": {"r²SCAN+rVV10": [-32.3, -22.5, -15.8], "rev-vdW-DF2": [-24.7, -16.3, -10.7], "optB88-vdW": [-20.7, -13.1, -8.0], "spread": [11.6, 9.4, 7.8]}}}, "fastest_reaction_by_r²SCAN+rVV10_at_250_C": {"equation": "Ru(tmm)(CO)₃ → C₇H₅O₃Ru* + H*, by C–H scission", "doubts": ["Its top is the highest structure on the lowest way through all that DFT's search calculated, and may be no true saddle.", "Some of these results are doubtful; see the notes after them."], "sort": "scission of one of its C–H bonds", "lengths_at_its_top_Å": {"C–H, parting": 1.57}, "bader_charge_of_the_gas's_atoms_at_its_end_e": -1.74, "barrier_eV": {"r²SCAN+rVV10": 0.26, "rev-vdW-DF2": 0.26, "optB88-vdW": 0.31, "spread": "0.05 eV (19%)"}, "top_eV": {"r²SCAN+rVV10": -3.91, "rev-vdW-DF2": -3.27, "optB88-vdW": -2.89, "spread": "1.02 eV (26%)"}, "reaction_energy_eV": {"r²SCAN+rVV10": -4.55, "rev-vdW-DF2": -3.88, "optB88-vdW": -3.49, "spread": "1.06 eV (23%)"}, "vibrations": "calculated", "log10_prefactor_per_second_at_250_C": 13.1, "notes_on_the_results": {"doubts": ["An approximate top stands in for its transition state, so its rate is rough."]}}, "log10_rate_of_the_fastest_reaction_per_site_per_second": {"r²SCAN+rVV10": [4.2, 4.2, 4.1], "rev-vdW-DF2": [4.2, 4.2, 4.1], "optB88-vdW": [4.2, 4.2, 4.1], "spread": [0.0, 0.0, 0.0]}, "other_reactions": [{"equation": "Ru(tmm)(CO)₃ → Ru(tmm)(CO)₂* + CO*", "doubts": ["Some of these results are doubtful; see the notes after them."], "r²SCAN+rVV10": {"top_eV": -3.94, "reaction_energy_eV": -4.26}, "notes_on_the_results": {"doubts": ["At 250 °C its product mostly falls back.", "Its top has no imaginary vibration among the atoms that were moved, so it's very flat, or needs more of the face to move.", "Its reaction energy is that of a lower form of the product, to which no way was calculated."]}}], "notes_on_the_results": {"doubts": ["The bound molecule has a bond far longer than in the gas (Ru–C, by 61%), so it's only loosely called whole. Its binding, and the barriers that count from it, are those of a molecule that has already opened or partly come apart."]}}, "bare HfO₂": {"cell": "1.19 nm², 93 atoms before the gas, 1×1 k-points and 540 eV", "doubts": ["Some of these results are doubtful; see the notes after them."], "whole_molecule": {"held_by": "1 bond between its C and the face's Hf, 1 bond between its Ru and the face's O and 1 bond between its O and the face's Hf", "shortest_distances_Å": {"its C to the face's Hf": 2.41, "its Ru to the face's O": 2.11, "its O to the face's Hf": 2.4}, "its_most_stretched_bond": "Ru–C, by 69%", "bader_charge_of_the_bound_molecule_e": -0.01, "binding_energy_eV": {"r²SCAN+rVV10": -1.24, "rev-vdW-DF2": -0.82, "optB88-vdW": -1.11, "HSE06-D3(BJ)": -1.22, "ωB97M-V": -1.16, "spread": "0.42 eV (34%)"}, "vibrations": "calculated", "desorption": {"log10_prefactor_per_second_at_250_C": 18.6, "log10_rate_constant_per_second": {"r²SCAN+rVV10": [4.4, 7.1, 8.9], "rev-vdW-DF2": [9.4, 11.2, 12.4], "optB88-vdW": [6.0, 8.4, 10.0], "HSE06-D3(BJ)": [4.7, 7.4, 9.1], "ωB97M-V": [5.4, 8.0, 9.7], "spread": [5.0, 4.1, 3.5]}}}, "fastest_reaction_by_r²SCAN+rVV10_at_250_C": {"equation": "Ru(tmm)(CO)₃ → RuC₇H₆O₃*, with new covalent bonds", "doubts": ["Some of these results are doubtful; see the notes after them."], "sort": "a reaction in which its C bonds to the face's O", "lengths_at_its_top_Å": {"C–O, forming": 2.01}, "bader_charge_of_the_gas's_atoms_at_its_end_e": -0.18, "barrier_eV": {"r²SCAN+rVV10": 0.32, "rev-vdW-DF2": 0.21, "optB88-vdW": 0.3, "HSE06-D3(BJ)": 0.42, "ωB97M-V": 0.38, "spread": "0.21 eV (66%)"}, "top_eV": {"r²SCAN+rVV10": -0.92, "rev-vdW-DF2": -0.61, "optB88-vdW": -0.81, "HSE06-D3(BJ)": -0.8, "ωB97M-V": -0.78, "spread": "0.31 eV (34%)"}, "reaction_energy_eV": {"r²SCAN+rVV10": -1.52, "rev-vdW-DF2": -1.08, "optB88-vdW": -1.23, "HSE06-D3(BJ)": -1.5, "ωB97M-V": -1.36, "spread": "0.44 eV (29%)"}, "vibrations": "calculated", "log10_prefactor_per_second_at_250_C": 12.7, "notes_on_the_results": {"doubts": ["By r²SCAN+rVV10 at 250 °C its product mostly falls back, so its rate rests on the assumed further step, and would be higher if that is quicker."]}}, "log10_rate_of_the_fastest_reaction_per_site_per_second": {"r²SCAN+rVV10": [1.6, -1.5, -2.5], "rev-vdW-DF2": [-3.3, -5.6, -4.8], "optB88-vdW": [-1.6, -2.7, -2.4], "HSE06-D3(BJ)": [1.6, -1.6, -3.2], "ωB97M-V": [0.0, -2.9, -2.5], "spread": [4.9, 4.1, 2.4]}, "other_reactions": [{"equation": "Ru(tmm)(CO)₃ → Ru(tmm)(CO)₂* + CO", "r²SCAN+rVV10": {"top_eV": 0.14, "reaction_energy_with_the_by_product_in_the_gas_eV": -0.27}}], "notes_on_the_results": {"doubts": ["The bound molecule has a bond far longer than in the gas (Ru–C, by 69%), so it's only loosely called whole. Its binding, and the barriers that count from it, are those of a molecule that has already opened or partly come apart."]}}}, "co_reactant_on_the_clean_surface": {"Ru(0001)": {"cell": "1.01 nm², 64 atoms before the gas, 3×3 k-points and 510 eV", "doubts": ["Some of these results are doubtful; see the notes after them."], "whole_molecule": {"held_by": "2 bonds between its H and the face's Ru", "shortest_distances_Å": {"its H to the face's Ru": 1.7}, "its_most_stretched_bond": "H–H, by 28%", "bader_charge_of_the_bound_molecule_e": -0.07, "binding_energy_eV": {"r²SCAN+rVV10": -0.68, "rev-vdW-DF2": -0.51, "optB88-vdW": -0.43, "spread": "0.25 eV (37%)"}, "vibrations": "calculated", "desorption": {"log10_prefactor_per_second_at_250_C": 14.7, "log10_rate_constant_per_second": {"r²SCAN+rVV10": [7.1, 8.5, 9.5], "rev-vdW-DF2": [9.1, 10.2, 10.9], "optB88-vdW": [10.1, 11.0, 11.6], "spread": [3.0, 2.5, 2.1]}}}, "fastest_reaction_by_r²SCAN+rVV10_at_250_C": {"equation": "H₂ → H* + H*", "doubts": ["Some of these results are doubtful; see the notes after them."], "sort": "scission of its H–H bond", "lengths_at_its_top_Å": {"H–H, parting": 1.17}, "bader_charge_of_the_gas's_atoms_at_its_end_e": -0.56, "barrier_eV": {"r²SCAN+rVV10": 0.02, "rev-vdW-DF2": 0.03, "optB88-vdW": 0.04, "spread": "0.02 eV"}, "top_eV": {"r²SCAN+rVV10": -0.66, "rev-vdW-DF2": -0.48, "optB88-vdW": -0.38, "spread": "0.28 eV (42%)"}, "reaction_energy_eV": {"r²SCAN+rVV10": -1.38, "rev-vdW-DF2": -1.17, "optB88-vdW": -1.04, "spread": "0.34 eV (25%)"}, "vibrations": "calculated", "notes_on_the_results": {"doubts": ["By r²SCAN+rVV10 at 250 °C its H could return within a second, so its rate holds only if that H is carried off."]}}, "log10_rate_of_the_fastest_reaction_per_site_per_second": {"r²SCAN+rVV10": [6.3, 6.2, 6.2], "rev-vdW-DF2": [6.3, 6.2, 6.2], "optB88-vdW": [6.3, 6.2, 6.2], "spread": [0.0, 0.0, 0.0]}, "notes_on_the_results": {"doubts": ["The bound molecule has a bond far longer than in the gas (H–H, by 28%), so it's only loosely called whole."]}}}, "comparison": {"about": "These are calculated steps on ideal slabs, and no forecast of whether or where a film grows, even where the methods agree. A rule that we built on such steps called 22 of 50 published cases of selective deposition rightly (44%), where always saying “no selectivity” gets 25. What follows comes from the same states as the rates above. The precursor's uptake is how often an empty site gains it for at least a second. Where the bound molecule stays that long, every collision is assumed to count, less any that a calculated saddle before that state turns back. Otherwise it's the collisions times the chance of its likeliest reaction that leaves its central atom there. It has a range where a product can fall back or carry that atom off, or where the whole molecule, if it ignored its neighbours, would fill most sites but leaves within a second, as the further step that uses that state up takes a second or no time. Where r²SCAN+rVV10 has a by-product leave within that second, its calculated exit is the further step, and gives no range.", "log10_of_the_precursor's_uptake_on_Ru(0001)_over_that_on_bare HfO₂": {"r²SCAN+rVV10": ["0.0 to 2.4", "0.0 to 5.6", "0.1 to 6.6"], "rev-vdW-DF2": ["0.2 to 7.5", "0.9 to 9.8", "1.7 to 9.0"], "optB88-vdW": ["0.0 to 5.8", "0.0 to 6.9", "0.3 to 6.6"], "spread": [5.1, 4.2, 2.4]}, "at_250_C": "By r²SCAN+rVV10, on Ru(0001) the precursor binds by 4.2 eV and stays, and is assumed to be taken up at every collision, which is an upper limit, as any barrier on its way in is left out. On Ru(0001) its bound state already has a bond far longer than in the gas, and so is partly reacted. On bare HfO₂ the precursor is taken up by reacting (Ru(tmm)(CO)₃ → RuC₇H₆O₃*, with new covalent bonds), at about 10^-1 s⁻¹, or at about 10^4 s⁻¹ if that product, which can fall back, is used up at once. Its calculated uptake is left undecided between the two by all 3 methods."}}